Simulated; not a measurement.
{"material": "amorphous SiO₂/largely crystalline HfO₂ with an oxide layer of Lu", "family": "dipole layers between amorphous silica and largely crystalline hafnia", "design": {"dopant": "Lu", "codopant": null, "share": 50}, "added_cations_1e14_per_cm2": {"Lu": 7.26}, "method": "Learned potentials made this structure. NEP89 quenched the two films, and PET-MAD relaxed them, and then, with every mass set to 25 u, melted the middle of the stack at 5000 K, held it at 3200 K for 4.5 ps, cooled it to 1400 K in 9 ps and then to 100 K, and relaxed it. r²SCAN at 500 eV (PAW, Γ point, dipole correction) then relaxed it for up to 12 steps, towards 0.12 eV/Å. Atoms tagged 0 stayed where the potentials put them, and those tagged 2 moved as one body. The undoped stacks' and crystalline oxides' values were calculated beforehand in the DFT code, with the same PAW files. A threshold shift is the vacuum step of a blank, which is the same stack with a layer of HfO₂, less this stack's.", "check_against_measurements": "This method missed its check: for six elements, differences between mean shifts were 0.32 V off, where 0.25 was allowed and predicting no change gives 0.44. That supports a large change's direction, and not its size. The other quantities are unchecked. No measured shift was compared for Lu.", "limits": "There is no silicon channel, gate metal or fixed charge, and the layer was put at the interface by hand. The potentials have no explicit long-range electrostatics. PET-MAD's energies favour large dipoles more than r²SCAN's do, so it probably exaggerates differences between layers. The slab's free faces can set its gap. The melt's height is fixed by an assumed volume for each oxide, which the added thickness mostly repeats.", "note": "This is one small glass. Its step scatters from glass to glass by 0.6 to 1.2 V, depending on the layer, so only the mean of many is a prediction. A state's shares are as the DFT code divides it among the atoms, and another division would give other shares.", "zero_of_the_shifts": "The blank only adds HfO₂ to HfO₂, which should shift nothing, yet its vacuum step lies 0.26 ± 0.05 V from that of the stack with no layer, for an unknown cause. So the zero of these shifts is unsure by about that much, and those from the blank were mostly more negative than the measured ones. This layer's mean shift is negative from the blank and positive from the stack with no layer, so the calculation doesn't show which way it moves a threshold.", "threshold_shift_of_all_cells_V": {"mean": -0.252, "standard_error": 0.076, "cells": 128, "mean_from_the_stack_with_no_layer": 0.013}, "r2SCAN": {"vacuum_step_hafnia_less_silica_eV": -0.744, "slab_gap_eV": 4.08, "highest_filled_state_shares": {"O": 0.93, "Si": 0.0, "Hf": 0.04, "Lu": 0.03}, "lowest_empty_state_shares": {"O": 0.48, "Si": 0.03, "Hf": 0.43, "Lu": 0.06}, "threshold_shift_V": -0.781, "largest_force_left_eV_per_angstrom": 1.762, "dopants": {"Lu": {"effective_coordination_number": 4.91, "oxygen_bond_angstrom": 2.203, "share_of_its_oxygens_on_Si": 0.63, "share_of_its_oxygens_on_Hf": 0.43}}, "Si_O_Si_bridges": 37, "oxygens_on_one_Si": 22, "O_O_bonds": 0}, "structure_from_the_learned_potentials": {"cell_angstrom": [10.5, 10.5, 29.0], "elements": "O Si Si O O O Si O O O O Si O Si Si O Si Si O O O Si Si O O O O O O O O O Si O O O Si Si O O O Si O O O O Si O Si O Si O O O O Si O O Si Si O O Si Si O O Si O Si O O O Hf O O Hf O O Hf O O O Hf Hf Hf O O Hf O O Hf O O Hf O O O Hf O O O O O O Hf Hf O O O O O O O O O O O Hf Hf O O O O O O Hf Hf O O Hf O O Hf Hf Hf O O O O Hf O Hf Hf Hf O Lu O O O Lu O O O O Lu Lu Lu O O Lu Lu Lu O O", "tags": "11011110011110101111101110110111100101000000001100000110011111001001000012212211222112212211122211111112211121121222122111212212221122222111122111111111111111111111", "positions_angstrom": [[1.425, 2.493, 9.617], [1.978, 8.301, 9.377], [0.545, 3.571, 8.8], [0.603, 1.973, 12.135], [10.439, 4.496, 10.009], [8.824, 0.955, 13.052], [3.775, 10.308, 10.971], [4.433, 6.752, 5.213], [5.133, 9.379, 5.709], [7.41, 9.642, 9.765], [4.837, 5.54, 9.442], [0.766, 8.411, 12.213], [1.114, 9.77, 12.938], [8.955, 9.348, 6.849], [5.683, 6.732, 13.871], [5.259, 4.156, 5.269], [1.445, 5.312, 16.366], [8.882, 10.031, 16.728], [1.85, 6.147, 17.75], [5.172, 0.457, 10.437], [9.638, 8.116, 12.515], [8.358, 6.497, 8.103], [4.912, 9.742, 13.775], [8.867, 3.154, 11.651], [1.72, 1.596, 15.307], [4.256, 7.725, 7.65], [8.807, 6.765, 9.595], [1.503, 7.088, 12.841], [6.817, 6.023, 8.027], [4.145, 9.577, 12.338], [0.385, 4.697, 12.712], [6.382, 6.264, 15.254], [6.216, 0.316, 9.273], [9.848, 2.943, 7.825], [9.446, 10.3, 8.063], [8.69, 5.044, 14.783], [4.066, 5.213, 5.647], [1.944, 2.364, 11.187], [5.896, 3.523, 7.679], [5.955, 1.586, 5.754], [10.474, 4.151, 5.536], [6.244, 3.152, 6.133], [1.408, 8.662, 7.886], [2.59, 8.597, 5.646], [10.284, 9.016, 5.924], [8.441, 7.936, 7.423], [9.828, 4.518, 11.501], [9.547, 0.713, 10.521], [6.064, 0.06, 6.367], [7.864, 3.404, 5.947], [1.165, 8.214, 6.353], [2.559, 4.74, 5.199], [1.379, 4.453, 7.702], [7.429, 1.401, 9.057], [2.799, 1.026, 11.212], [1.242, 4.994, 6.151], [0.971, 6.608, 6.182], [2.555, 6.768, 9.295], [9.531, 1.677, 11.816], [8.598, 0.292, 9.321], [6.26, 0.109, 13.666], [6.8, 4.202, 10.101], [9.262, 3.897, 6.611], [3.867, 6.323, 8.44], [3.184, 9.298, 9.852], [5.434, 0.229, 7.867], [4.122, 8.143, 6.052], [0.872, 8.403, 10.559], [6.134, 4.733, 8.74], [9.126, 5.378, 7.253], [7.634, 10.082, 6.21], [3.843, 5.244, 7.246], [8.967, 3.918, 16.276], [5.574, 7.64, 21.984], [5.573, 10.363, 21.791], [7.417, 1.548, 14.549], [9.074, 7.64, 21.983], [7.326, 5.154, 23.745], [9.087, 9.946, 19.796], [7.534, 0.169, 16.142], [9.076, 10.363, 21.791], [0.323, 2.713, 23.795], [9.074, 3.861, 23.372], [9.175, 5.064, 19.577], [4.224, 2.346, 18.768], [3.823, 5.154, 23.746], [9.072, 2.389, 21.983], [2.055, 5.421, 19.677], [3.823, 7.962, 23.798], [7.323, 2.712, 23.801], [7.22, 1.811, 18.309], [2.231, 9.642, 17.435], [0.617, 3.879, 19.649], [9.075, 9.11, 23.374], [0.324, 7.962, 23.797], [0.325, 10.405, 23.748], [6.607, 6.775, 12.515], [0.314, 2.325, 18.544], [0.52, 3.996, 16.822], [5.713, 7.552, 18.707], [6.036, 3.179, 19.145], [8.712, 5.619, 11.914], [3.984, 10.35, 14.925], [0.323, 5.155, 23.746], [2.074, 3.86, 23.372], [3.022, 0.754, 16.338], [3.76, 6.385, 20.201], [8.894, 3.19, 18.49], [7.324, 10.403, 23.748], [4.305, 2.356, 16.718], [2.182, 1.576, 18.216], [9.076, 5.114, 21.788], [3.644, 1.16, 20.222], [2.075, 10.363, 21.791], [5.574, 5.114, 21.79], [5.574, 2.389, 21.985], [7.719, 1.084, 20.095], [5.574, 3.861, 23.373], [7.323, 6.525, 22.272], [8.77, 5.655, 17.679], [6.439, 3.152, 13.831], [0.204, 6.333, 20.087], [2.074, 2.388, 21.983], [8.71, 8.6, 17.49], [3.824, 2.713, 23.798], [3.824, 1.274, 22.274], [5.422, 5.463, 19.44], [7.324, 7.962, 23.8], [2.073, 5.114, 21.789], [2.074, 9.11, 23.373], [0.304, 1.07, 20.102], [7.36, 5.837, 20.058], [0.323, 6.524, 22.271], [5.575, 9.11, 23.374], [0.322, 1.274, 22.273], [2.073, 7.64, 21.981], [3.824, 10.404, 23.749], [10.194, 9.744, 15.818], [5.614, 0.48, 18.454], [2.149, 10.228, 19.548], [0.408, 9.056, 19.316], [7.323, 1.274, 22.274], [3.823, 6.525, 22.272], [5.571, 9.335, 19.715], [9.308, 2.166, 15.264], [5.339, 4.166, 15.675], [2.702, 3.615, 11.786], [2.628, 4.898, 15.335], [5.697, 5.231, 17.498], [8.064, 7.688, 11.218], [3.548, 4.141, 19.16], [0.532, 6.52, 15.69], [3.623, 9.031, 19.863], [5.091, 8.179, 14.185], [0.269, 0.662, 14.265], [6.792, 4.516, 12.157], [9.964, 6.338, 13.805], [7.101, 2.91, 16.397], [9.245, 0.621, 17.962], [0.669, 8.181, 17.321], [2.55, 5.199, 13.15], [7.103, 6.935, 17.209], [7.516, 8.882, 20.067], [4.714, 5.444, 13.507]]}, "structure_after_r2SCAN": {"cell_angstrom": [10.5, 10.5, 29.0], "elements": "O Si Si O O O Si O O O O Si O Si Si O Si Si O O O Si Si O O O O O O O O O Si O O O Si Si O O O Si O O O O Si O Si O Si O O O O Si O O Si Si O O Si Si O O Si O Si O O O Hf O O Hf O O Hf O O O Hf Hf Hf O O Hf O O Hf O O Hf O O O Hf O O O O O O Hf Hf O O O O O O O O O O O Hf Hf O O O O O O Hf Hf O O Hf O O Hf Hf Hf O O O O Hf O Hf Hf Hf O Lu O O O Lu O O O O Lu Lu Lu O O Lu Lu Lu O O", "tags": "11011110011110101111101110110111100101000000001100000110011111001001000012212211222112212211122211111112211121121222122111212212221122222111122111111111111111111111", "positions_angstrom": [[1.465, 2.54, 9.652], [2.0, 8.329, 9.344], [0.545, 3.571, 8.8], [0.578, 1.972, 12.156], [10.397, 4.497, 9.98], [8.73, 0.742, 12.766], [3.773, 10.36, 10.828], [4.433, 6.752, 5.213], [5.133, 9.379, 5.709], [7.402, 9.78, 9.783], [4.838, 5.536, 9.436], [0.77, 8.364, 12.122], [1.201, 9.771, 12.707], [8.955, 9.348, 6.849], [5.796, 6.767, 13.895], [5.259, 4.156, 5.269], [1.477, 4.827, 16.083], [8.99, 9.59, 16.366], [1.894, 5.632, 17.467], [5.117, 0.673, 10.354], [9.646, 8.122, 12.443], [8.358, 6.497, 8.103], [4.673, 9.477, 13.53], [8.865, 3.187, 11.693], [1.219, 1.023, 15.788], [4.256, 7.725, 7.65], [8.784, 6.783, 9.592], [1.512, 7.095, 12.799], [6.817, 6.023, 8.027], [4.303, 9.319, 11.944], [0.396, 4.753, 12.661], [6.928, 6.969, 15.098], [6.214, 0.426, 9.254], [9.848, 2.943, 7.825], [9.446, 10.3, 8.063], [8.509, 4.782, 14.493], [4.066, 5.213, 5.647], [1.95, 2.356, 11.226], [5.896, 3.523, 7.679], [5.955, 1.586, 5.754], [10.474, 4.151, 5.536], [6.244, 3.152, 6.133], [1.408, 8.662, 7.886], [2.59, 8.597, 5.646], [10.284, 9.016, 5.924], [8.441, 7.936, 7.423], [9.813, 4.562, 11.481], [9.629, 0.921, 10.34], [6.064, 0.06, 6.367], [7.864, 3.404, 5.947], [1.165, 8.214, 6.353], [2.559, 4.74, 5.199], [1.379, 4.453, 7.702], [7.426, 1.49, 8.962], [2.804, 1.012, 11.339], [1.242, 4.994, 6.151], [0.971, 6.608, 6.182], [2.592, 6.798, 9.318], [9.515, 1.699, 11.741], [8.6, 0.394, 9.261], [6.068, -0.25, 13.707], [6.804, 4.206, 10.108], [9.262, 3.897, 6.611], [3.867, 6.323, 8.44], [3.13, 9.456, 9.662], [5.434, 0.229, 7.867], [4.122, 8.143, 6.052], [0.864, 8.359, 10.481], [6.134, 4.733, 8.74], [9.126, 5.378, 7.253], [7.634, 10.082, 6.21], [3.843, 5.244, 7.246], [8.908, 3.599, 15.967], [5.685, 7.046, 21.624], [5.684, 9.77, 21.43], [7.323, 1.234, 14.319], [9.185, 7.046, 21.622], [7.437, 4.56, 23.385], [9.225, 9.425, 19.417], [7.613, -0.127, 16.035], [9.187, 9.769, 21.431], [0.434, 2.119, 23.435], [9.185, 3.267, 23.012], [9.324, 4.444, 19.232], [4.381, 1.738, 18.434], [3.934, 4.56, 23.385], [9.183, 1.795, 21.622], [2.17, 4.753, 19.337], [3.934, 7.368, 23.437], [7.434, 2.118, 23.44], [7.363, 1.249, 17.873], [2.276, 9.052, 17.112], [0.754, 3.265, 19.085], [9.186, 8.516, 23.014], [0.435, 7.368, 23.436], [0.436, 9.811, 23.387], [6.479, 6.79, 12.378], [0.424, 1.66, 17.946], [0.492, 3.562, 16.372], [5.706, 7.013, 18.475], [6.166, 2.65, 18.688], [8.686, 5.651, 11.886], [3.501, 10.222, 14.355], [0.434, 4.561, 23.385], [2.185, 3.266, 23.012], [2.897, 0.23, 16.134], [3.859, 5.751, 19.851], [8.978, 2.665, 18.049], [7.435, 9.809, 23.387], [4.25, 1.791, 16.355], [2.385, 0.97, 18.064], [9.186, 4.52, 21.428], [3.868, 0.546, 19.914], [2.186, 9.769, 21.43], [5.685, 4.52, 21.429], [5.685, 1.795, 21.624], [7.82, 0.527, 19.679], [5.685, 3.267, 23.012], [7.434, 5.931, 21.911], [9.002, 5.242, 17.386], [6.348, 2.803, 13.58], [0.336, 5.707, 19.758], [2.185, 1.795, 21.622], [8.966, 8.191, 17.213], [3.935, 2.119, 23.438], [3.934, 0.68, 21.913], [5.508, 4.897, 18.998], [7.435, 7.368, 23.439], [2.184, 4.52, 21.429], [2.185, 8.516, 23.013], [0.409, 0.507, 19.712], [7.47, 5.241, 19.626], [0.434, 5.93, 21.911], [5.686, 8.517, 23.014], [0.433, 0.68, 21.912], [2.184, 7.047, 21.62], [3.935, 9.81, 23.388], [10.048, 9.252, 15.201], [5.677, -0.041, 18.068], [2.244, 9.681, 19.295], [0.543, 8.451, 19.101], [7.434, 0.681, 21.913], [3.934, 5.931, 21.911], [5.64, 8.848, 19.395], [9.256, 1.918, 14.901], [5.191, 3.653, 15.408], [2.71, 3.596, 11.864], [2.736, 4.416, 15.143], [5.878, 4.866, 16.998], [8.022, 7.717, 11.198], [3.702, 3.588, 18.659], [0.666, 6.086, 15.391], [3.709, 8.456, 19.542], [4.692, 7.934, 14.031], [0.187, 0.452, 14.064], [6.807, 4.476, 12.211], [9.803, 6.326, 13.774], [7.072, 2.489, 16.065], [9.538, 0.117, 17.577], [0.738, 7.581, 17.146], [2.604, 5.26, 13.128], [7.311, 6.642, 17.16], [7.616, 8.356, 19.585], [5.007, 5.264, 13.853]]}, "run_times": ["melt and quench of 2 cells with the learned potential PET-MAD, 64 runs (164 atoms): 2,737 to 4,659 s each on 4 vCPUs (AMD EPYC, Intel Xeon).", "r²SCAN relaxation, 128 runs (164 atoms): 130 to 1,307 s each on 16 vCPUs (AMD EPYC, Intel Xeon).", "HSE06 single point, 4 runs (164 atoms): 473 to 563 s each on 16 vCPUs (AMD EPYC)."]}